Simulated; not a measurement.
{"formula": "Ta4AlC3", "space_group": "P6_3/mmc", "property": "the elastic constants, and the bulk, shear and Young's moduli", "method": {"name": "small strains, starting from the crystal as relaxed in optB86b-vdW", "program": "VASP 6.6.1", "run_in": "optB86b-vdW", "as_run": ["VASP strained the relaxed crystal, in optB86b-vdW."], "in_general": "The cell is strained slightly along each independent direction, its atoms are relaxed, and the elastic constants are read from the stresses, in the ground state's own method and magnetic order. The moduli are Hill's means for a dense polycrystal at 0 K. They say how a perfect crystal gives at first, and nothing of when it yields or breaks. Our DFT code, VASP or ABINIT gives the forces and stresses, and our own scripts fit the constants to them. Outside our DFT code they also relax the atoms, and they correct VASP's stress for its cutoff.", "caveats": ["Two forms have this group. This is α, of the Ti₄AlN₃ type, and β is calculated apart."]}, "notes": ["VASP strained the relaxed crystal, in optB86b-vdW."], "caution": "Some of these results are doubtful; see the notes after them.", "values": {"bulk_modulus_in_GPa": 243, "shear_modulus_in_GPa": 155, "Young's_modulus_in_GPa": 383}, "structure": {"cell": {"a": 3.125, "c": 24.171}, "sites": [["Ta", "4e", 0, 0, 0.1576], ["Ta", "4f", "1/3", "2/3", 0.0551], ["Al", "2c", "1/3", "2/3", 0.25], ["C", "2a", 0, 0, 0], ["C", "4f", "1/3", "2/3", 0.6081]], "relaxed_in": "optB86b-vdW", "starting_structure": "a measured one from the Crystallography Open Database"}, "notes_on_the_results": {"notes": ["Elastic constants in GPa (atoms relaxed under strains of about 2%, x along a and y in the plane of a and b): C₁₁ = 452, C₁₂ = 153, C₁₃ = 151, C₃₃ = 382, C₄₄ = 177.", "A polycrystal, by Hill's mean: bulk modulus 243 GPa, shear modulus 155 GPa, Young's modulus 383 GPa, Poisson's ratio 0.24.", "A strain moves atoms by up to 0.07 Å, so a constant may depend on the strain's size."]}, "run_times": {"this_calculation": ["The learned potential PET-OMat, finite-difference Hessian to precondition DFT's relaxation, 5 runs (16 atoms): 8 to 12 s each on 4 vCPUs (Intel Xeon), summing to 53 s.", "VASP, optB86b-vdW relaxation in a fixed cell for the elastic constants, 5 runs (16 atoms, 972 k-points): from 4.0 min (3 steps) to 25 min (4 steps) on 32 vCPUs, summing to 54 min.", "VASP, optB86b-vdW single point for the elastic constants (16 atoms, 972 k-points): 2.8 min on 32 vCPUs (Intel Xeon).", "Together these used 30 vCPU-hours."]}}